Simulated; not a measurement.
{"formula": "Y3Mg3Ir2Zn", "space_group": "P-62m", "property": "relaxed structure and formation energy", "method": {"name": "r²SCAN", "program": "our DFT code", "known_error": "On alloys and other crystals with few anions or none in our tests, it missed measured formation enthalpies by 0.05 eV per atom and volumes by 1.5% on average. Its competing phases and elements may have used any of our builds. Put on one zero, their energies agreed within 0.13 meV per atom in nine of ten, but about one magnetic run in fifty ended in another state."}, "notes": ["A learned potential took the relaxation's first steps, and DFT finished it. No distortion of lower symmetry was looked for, except any that an order of spins or orbitals brings, so the crystal may be unstable against one.", "The values with spin–orbit coupling rest on a further run, with no atom moved. All the others leave it out. In our tests on six compounds, our DFT code and VASP differed by 0.01 eV per atom on average in the coupling's effect on the formation energy.", "The hull is built from a list of measured and predicted phases of these elements, in the same method. Most of those were relaxed by a learned potential and then loosely by DFT, which in a few left the potential's cell as it was.", "In our tests the cohesive energies of 22 transition metals missed by 0.4 eV per atom on average, and a compound carries its elements' errors in proportion.", "The states at the Fermi level are averaged over about 0.1 eV.", "The formation energy is relative to hcp Y (ferromagnetic in r²SCAN, unlike the real metal; the moments lower that metal by about 40 meV per Y atom), hcp Mg, fcc Ir and hcp Zn.", "Our list of phases has no other structure of this formula, so none was compared."], "values": {"formation_energy_eV_per_atom": -0.556, "energy_above_hull_meV_per_atom": 26, "cohesive_energy_eV_per_atom": 4.25, "band_gap_eV": 0.0, "states_at_fermi_level_per_eV_per_atom": 0.54, "unenhanced_sommerfeld_coefficient_mJ_per_K2_per_mol_of_atoms": 1.28, "density_g_per_cm3": 6.95, "volume_Å3_per_atom": 20.97, "magnetic_order": "none", "formation_energy_with_spin_orbit_eV_per_atom": -0.544, "band_gap_with_spin_orbit_eV": 0.0, "states_at_fermi_level_with_spin_orbit_per_eV_per_atom": 0.55, "dimensions_of_bonding": 3, "is_polar": false, "nearest_neighbours_Å": {"Mg–Zn": 2.73, "Mg–Ir": 2.81, "Y–Ir": 2.99}, "neighbours": {"Y": "4 Ir at 2.99 Å, 1 Zn at 3.09 Å and 6 Mg (2 at 3.16 and 4 at 3.36 Å)", "Mg": "2 Zn at 2.73 Å, 2 Ir at 2.81 Å, 6 Y (2 at 3.16 and 4 at 3.36 Å) and 2 Mg at 3.17 Å", "Ir": "3 Mg at 2.81 Å and 6 Y at 2.99 Å", "Zn": "6 Mg at 2.73 Å and 3 Y at 3.09 Å"}, "shortest_distances_of_other_pairs_Å": {"Y–Y": 3.81}, "lowest_mixture_of_other_formulas": [{"formula": "YMgIr", "space_group": "Pnma", "share_of_atoms": 0.667, "formation_energy_eV_per_atom": -0.714, "structure_is_from": "OQMD"}, {"formula": "YMgZn", "space_group": "P-62m", "share_of_atoms": 0.333, "formation_energy_eV_per_atom": -0.317, "structure_is_from": "the Materials Project"}], "energy_above_that_mixture_meV_per_atom": 26}, "structure": {"cell": {"a": 7.344, "c": 4.041}, "sites": [["Y", "3f", 0.4205, 0, 0], ["Mg", "3g", 0.7508, 0, 0.5], ["Ir", "2d", "1/3", "2/3", 0.5], ["Zn", "1a", 0, 0, 0]], "relaxed_in": "r²SCAN", "before_relaxation": {"source": "a calculated one from the Open Quantum Materials Database", "space_group": "P-62m", "cell": {"a": 7.382, "c": 4.041}, "sites": [["Y", "3f", 0.4178, 0, 0], ["Mg", "3g", 0.748, 0, 0.5], ["Ir", "2d", "1/3", "2/3", 0.5], ["Zn", "1a", 0, 0, 0]]}}, "notes_on_the_results": {"notes": ["No lower state came from starting with parallel or opposed spins."]}, "run_times": {"relaxation_and_ground_state": ["The learned potential PET-MAD, first guess at the structure, which DFT may not use (9 atoms): 17 s on 4 vCPUs (AMD EPYC).", "Our DFT code, r²SCAN single point, 11 runs: from 6 s (9 atoms, 225 k-points, light settings) to 30 s (18 atoms, 5×5×5 k-mesh, spin-polarised, light settings) on 4 vCPUs (AMD EPYC), summing to 2.9 min.", "Our DFT code, r²SCAN single point, 3 runs (18 atoms, spin-polarised, light settings): from 24 s to 25 s (both of those: 180 k-points) on 16 vCPUs (AMD EPYC), summing to 74 s.", "Our DFT code, r²SCAN relaxation (9 atoms, 225 k-points, 5 steps): 22 s on 4 vCPUs (AMD EPYC).", "Our DFT code, r²SCAN relaxation (9 atoms, 588 k-points, 5 steps): 16 s on 16 vCPUs (AMD EPYC).", "Our DFT code, r²SCAN single point with band energies (9 atoms, 270 k-points, bands at 120 k-points): 16 s on 16 vCPUs (AMD EPYC).", "Our DFT code, r²SCAN single point with density of states (9 atoms, 112 k-points, 896-point k-mesh for the density of states): 18 s on 4 vCPUs (AMD EPYC).", "Our DFT code, r²SCAN+SOC single point with density of states (9 atoms, 112 k-points, 896-point k-mesh for the density of states): 19 s on 16 vCPUs (AMD EPYC).", "Together these used 49 vCPU-minutes."]}}